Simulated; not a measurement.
{"formula": "K4Sm3BiS8", "space_group": "R-3m", "property": "relaxed structure and formation energy", "method": {"name": "r²SCAN+rVV10", "program": "Our DFT code, and our DFT code for spin–orbit coupling"}, "notes": ["A learned potential took the relaxation's first steps, and DFT finished it. No distortion of lower symmetry was looked for, except any that an order of spins or orbitals brings, so the crystal may be unstable against one.", "The values with spin–orbit coupling rest on a further run, with no atom moved. All the others leave it out. In our tests on four compounds of Pb, formation energies lay 0.12 eV per atom below measured enthalpies on average without the coupling, and 0.03 below with it.", "The hull is built from a list of measured and predicted phases of these elements, in the same method. Most of those were relaxed by a learned potential and then loosely by DFT, which in a few left the potential's cell as it was.", "A label such as K1 counts that element's sites, in the structure's order.", "Our list of phases has no other structure of this formula, so none was compared.", "Sm is calculated as trivalent, with its 4f electrons held in the core, so their moment and levels are left out. Its PAW file is pslibrary's, regenerated with an added f projector that was set by agreement with VASP.", "The gap in r²SCAN+rVV10 is usually too narrow, unless a real 4f level lies inside it."], "caution": "Some of these results are doubtful; see the notes after them.", "values": {"formation_energy_eV_per_atom": -1.87, "energy_above_hull_meV_per_atom": 0, "band_gap_eV": 2.65, "density_g_per_cm3": 4.18, "volume_Å3_per_atom": 26.66, "magnetic_order_without_4f_moments": "none", "formation_energy_with_spin_orbit_eV_per_atom": -1.848, "band_gap_with_spin_orbit_eV": 2.56, "dimensions_of_bonding": 3, "is_polar": false, "nearest_neighbours_Å": {"Sm–S": 2.82, "Bi–S": 2.84, "K–S": 3.17}, "neighbours": {"K1": "6 S at 3.17 Å [KS₆ octahedron, angles 80 to 100°]", "K2": "6 S (4 at 3.18 and 2 at 3.19 Å) [KS₆ octahedron, angles 80 to 100°]", "Sm": "6 S at 2.82 Å [SmS₆ octahedron, angles 86 to 94°]", "Bi": "6 S at 2.84 Å [BiS₆ octahedron, angles 86 to 94°]", "S1": "3 Sm at 2.82 Å and 3 K at 3.19 Å", "S2": "2 Sm at 2.82 Å, 1 Bi at 2.84 Å and 3 K (1 at 3.17 and 2 at 3.18 Å)"}, "lowest_mixture_of_other_formulas": [{"formula": "KSmS2", "space_group": "R-3m", "share_of_atoms": 0.75, "formation_energy_eV_per_atom": -2.173, "structure_is_from": "the Materials Project"}, {"formula": "KBiS2", "space_group": "R-3m", "share_of_atoms": 0.25, "formation_energy_eV_per_atom": -0.952, "structure_is_from": "the Materials Project"}], "energy_above_that_mixture_meV_per_atom": -2}, "structure": {"cell": {"a": 8.227, "c": 21.835}, "sites": [["K", "3a", 0, 0, 0], ["K", "9e", 0.5, 0, 0], ["Sm", "9d", 0.5, 0, 0.5], ["Bi", "3b", 0, 0, 0.5], ["S", "6c", 0, 0, 0.2361], ["S", "18h", 0.1655, 0.8345, 0.0967]], "relaxed_in": "r²SCAN+rVV10", "before_relaxation": {"source": "a calculated one from the Alexandria database", "space_group": "R-3m", "cell": {"a": 8.302, "c": 22.162}, "sites": [["K", "3a", 0, 0, 0], ["K", "9e", 0.5, 0, 0], ["Sm", "9d", 0.5, 0, 0.5], ["Bi", "3b", 0, 0, 0.5], ["S", "6c", 0, 0, 0.2349], ["S", "18h", 0.1654, 0.8346, 0.0977]]}}, "notes_on_the_results": {"notes": ["The earlier builds can't add it with PAW files that hold 4f electrons in the core. The two runs' gaps are 2.56 eV with the coupling and 2.65 eV without it, and the gap that is given adds that change to the ground state's own.", "Through its 6 S, Sm shares edges with 4 Sm and 2 Bi. Through its 6 S, Bi shares edges with 6 Sm. That count leaves out K.", "The formation energy is relative to bcc K, rhombohedral Sm (with weak antiferromagnetic 5d moments in r²SCAN+rVV10; another order or stacking of that metal may lie slightly lower), rhombohedral Bi and orthorhombic S₈.", "Formation energies here have false steps from one lanthanide to the next. The energy above the hull mostly cancels these steps. These calculations overstate the lanthanides' contraction. In our r²SCAN tests against measured cells, insulators' volumes were typically 2% too large with Pr or Nd and 1 to 2% too small with Dy to Tm, against 0.5% too large with Y, La or Lu. Sm's empty 4f level may really lie below the conduction band, and narrow the gap.", "No moments survive from a start with parallel spins.", "Whether the band gap is direct is left open, since the calculated cell is nearly 4 copies of a smaller one, whose bands it folds together."], "on_the_method": {"known_error": "On compounds with a large volume per atom in our tests, it missed measured formation enthalpies by 0.06 eV per atom and volumes by 1.7% on average. Its competing phases and elements may have used any of our builds. Put on one zero, their energies agreed within 0.13 meV per atom in nine of ten, but about one magnetic run in fifty ended in another state."}}, "run_times": {"relaxation_and_ground_state": ["The learned potential PET-OMat, first guess at the structure, which DFT may not use (16 atoms): 8 s on 4 vCPUs (AMD EPYC).", "Our DFT code, r²SCAN+rVV10 single point, 2 runs (16 atoms): 19 s (3×3×3 k-mesh, spin-polarised) and 20 s (98 k-points) on 4 vCPUs (Intel Xeon).", "Our DFT code, r²SCAN+rVV10 relaxation (16 atoms, 3×3×3 k-mesh, 5 steps): 9 s on 16 vCPUs (Intel Xeon).", "Our DFT code, r²SCAN+rVV10 single point with band energies, 2 runs (16 atoms, 3×3×3 k-mesh): 7 s (bands at 24 k-points) and 10 s (bands at 36 k-points) on 16 vCPUs (Intel Xeon).", "Our DFT code, r²SCAN+rVV10 single point with band energies (16 atoms, 3×3×3 k-mesh, bands at 15 k-points): 17 s on 4 vCPUs (Intel Xeon).", "Our DFT code, r²SCAN+rVV10 single point with band energies (16 atoms, 16 k-points, bands at 10 k-points): 16 s on 4 vCPUs (Intel Xeon).", "Our DFT code, r²SCAN+rVV10+SOC single point with band energies (16 atoms, 16 k-points, bands at 10 k-points, with a search for the band edges over many further k-points): 90 s on 4 vCPUs (Intel Xeon).", "Together these used 18 vCPU-minutes."]}}